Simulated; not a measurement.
{"formula": "InGaO3", "space_group": "P6_3/mmc", "property": "effective masses", "method": {"name": "r²SCAN without spin–orbit coupling or phonons, as the bare bands' conductivity masses, averaged over each edge's carriers at 300 K", "program": "The DFT code and BoltzTraP2 26.3.1", "known_error": "In our tests against HSE06 with spin–orbit coupling, r²SCAN's mean masses were 8% off for the electrons of 12 semiconductors and 13% off for the holes of nine, which were mostly too light."}, "notes": ["A carrier's mass is the harmonic mean over directions.", "The distance to the next band is the least at one k-point, among the states within 0.1 eV of the edge.", "Coordinates of k are in the reciprocal axes of the conventional cell.", "The remaining notes are on the crystal's structure and ground state.", "The gap of an oxide of Zn, Cd, In or tetravalent Sn in r²SCAN is often half the real one."], "structure": {"cell": {"a": 3.321, "c": 12.046}, "sites": [["In", "2a", 0, 0, 0], ["Ga", "2c", "1/3", "2/3", 0.25], ["O", "2b", 0, 0, 0.25], ["O", "4f", "1/3", "2/3", 0.0875]], "relaxed_in": "r²SCAN", "starting_structure": "a measured one from the Crystallography Open Database"}, "values": {"electron_mass_mₑ": 0.23, "electron_masses_by_direction_mₑ": {"in the ab plane": 0.23, "along c": 0.22}, "electron_density_of_states_mass_mₑ": 0.23, "effective_density_of_conduction_states_at_300_K_per_cm3": 2.7e+18, "conduction_bottom_at": "Γ", "distance_to_the_next_conduction_band_eV": 1.92, "hole_mass_mₑ": 2.6, "hole_masses_by_direction_mₑ": {"in the ab plane": 4.1, "along c": 1.5}, "hole_density_of_states_mass_mₑ": 7.8, "effective_density_of_valence_states_at_300_K_per_cm3": 5.4e+20, "valence_top_at": "near k = (0.25, 0, 0)", "distance_to_the_next_valence_band_eV": 0.02}, "ground_state": {"method": "r²SCAN", "program": "dft", "energy_above_hull_meV_per_atom": 0, "magnetic_order": "none"}, "run_times": {"this_property": ["r²SCAN single point with band energies, 3 runs (10 atoms, 98 k-points): from 3 s (bands at 1 k-point) to 8 s (bands at 60 k-points) on 4 vCPUs (AMD EPYC), summing to 18 s.", "r²SCAN single point with band energies, 4 runs (10 atoms, 98 k-points): from 4 s (bands at 249 k-points) to 9 s (bands at 258 k-points) on 16 vCPUs, summing to 21 s.", "BoltzTraP2, band interpolation and Boltzmann transport (10 atoms, 5 bands, 572 irreducible k-points): 67 s on 4 vCPUs (AMD EPYC).", "Together these used 11 vCPU-minutes."]}}